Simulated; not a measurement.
{"formula": "CsTl2SF", "space_group": "P2_1/m", "property": "relaxed structure and formation energy", "method": {"name": "r²SCAN+rVV10", "program": "our DFT code"}, "notes": ["The values with spin–orbit coupling rest on a further run, with no atom moved. All the others leave it out. In our tests on six compounds, our DFT code and VASP differed by 0.01 eV per atom on average in the coupling's effect on the formation energy.", "The hull is built from a list of measured and predicted phases of these elements, in the same method. Most of those were relaxed by a learned potential and then loosely by DFT, which in a few left the potential's cell as it was.", "Without spin–orbit coupling, which lowers free atoms of Tl, Pb, Bi and Po, the cohesive energy is too high.", "A label such as Tl1 counts that element's sites, in the structure's order.", "The formation energy is relative to bcc Cs, hcp Tl, orthorhombic S₈ and F₂ molecules.", "Our list of phases has no other structure of this formula, so none was compared.", "Without spin–orbit coupling, the gap in r²SCAN+rVV10 of a halide of Tl or Pb is typically about 10% too narrow.", "With spin–orbit coupling a gap in r²SCAN+rVV10 is usually too narrow, so it needn't be nearer the real one than the gap without."], "values": {"formation_energy_eV_per_atom": -1.361, "energy_above_hull_meV_per_atom": 58, "cohesive_energy_eV_per_atom": 3.25, "band_gap_eV": 1.29, "gap_is_direct": false, "least_direct_gap_eV": 1.71, "density_g_per_cm3": 6.53, "volume_Å3_per_atom": 30.15, "magnetic_order": "none", "formation_energy_with_spin_orbit_eV_per_atom": -1.319, "band_gap_with_spin_orbit_eV": 1.18, "least_direct_gap_with_spin_orbit_eV": 1.5, "dimensions_of_bonding": 3, "is_polar": false, "nearest_neighbours_Å": {"Tl–F": 2.34, "Cs–F": 2.82, "Tl–S": 2.87}, "neighbours": {"Cs": "3 F (2 at 2.82 and 1 at 2.85 Å) and 2 S at 3.68 Å", "Tl1": "1 F at 2.34 Å, 2 S at 2.95 Å and 4 Tl (2 at 3.67 and 2 at 3.70 Å)", "Tl2": "3 S (2 at 2.87 and 1 at 2.88 Å) and 2 Tl at 3.70 Å [TlS₃, with angles of 91 and 93°]", "S": "5 Tl (2 at 2.87, 1 at 2.88 and 2 at 2.95 Å) and 2 Cs at 3.68 Å", "F": "1 Tl at 2.34 Å and 3 Cs (2 at 2.82 and 1 at 2.85 Å)"}, "shortest_distances_of_other_pairs_Å": {"Cs–Tl": 3.86}, "lowest_mixture_of_other_formulas": [{"formula": "Tl2S", "space_group": "P3", "share_of_atoms": 0.6, "formation_energy_eV_per_atom": -0.418, "structure_is_from": "the Materials Project"}, {"formula": "CsF", "space_group": "Fm-3m", "share_of_atoms": 0.4, "formation_energy_eV_per_atom": -2.919, "structure_is_from": "the Materials Project"}], "energy_above_that_mixture_meV_per_atom": 58}, "structure": {"cell": {"a": 8.064, "b": 4.101, "c": 9.296, "beta": 101.24}, "sites": [["Cs", "2e", 0.0383, 0.25, 0.3069], ["Tl", "2e", 0.5446, 0.25, 0.3481], ["Tl", "2e", 0.6942, 0.25, 0.9545], ["S", "2e", 0.3361, 0.25, 0.8357], ["F", "2e", 0.8091, 0.25, 0.5044]], "relaxed_in": "r²SCAN+rVV10", "before_relaxation": {"source": "a calculated one from the Alexandria database", "space_group": "P2_1/m", "cell": {"a": 8.624, "b": 4.26, "c": 9.563, "beta": 102.43}, "sites": [["Cs", "2e", 0.0371, 0.25, 0.3092], ["Tl", "2e", 0.5699, 0.25, 0.3451], ["Tl", "2e", 0.6773, 0.25, 0.9523], ["S", "2e", 0.3313, 0.25, 0.8394], ["F", "2e", 0.8256, 0.25, 0.5069]]}}, "notes_on_the_results": {"notes": ["DFT reaches this structure both by itself and after a learned potential has taken the relaxation's first steps. No distortion of lower symmetry was looked for, except any that an order of spins or orbitals brings, so the crystal may be unstable against one.", "Through its 2 S and 1 F, Tl1 shares an edge with 1 Tl, and corners with 6 Tl (Tl–S–Tl 79 to 166°). Through its 3 S, Tl2 shares edges with 3 Tl, and corners with 6 Tl (Tl–S–Tl 79 to 166°). That count leaves out Cs.", "The crystal's strongest bonds, judged by their lengths, formed layers before its relaxation, and now form a three-dimensional network. A bond that joins them, Cs–Tl, has shortened from 4.53 to 4.03 Å.", "No moments survive from a start with parallel spins.", "The band gap is indirect, from the zone-boundary point k = (0.5, 0, −0.5) to the zone-boundary point k = (0.5, 0.5, −0.5). The least direct gap lies at the zone-boundary point k = (0.5, 0, −0.5). Here k is in the reciprocal axes of the conventional cell."], "on_the_method": {"known_error": "On compounds with a large volume per atom in our tests, it missed measured formation enthalpies by 0.06 eV per atom and volumes by 1.7% on average. Its competing phases and elements may have used any of our builds. Put on one zero, their energies agreed within 0.13 meV per atom in nine of ten, but about one magnetic run in fifty ended in another state."}}, "run_times": {"relaxation_and_ground_state": ["The learned potential PET-MAD, first guess at the structure, which DFT may not use (10 atoms): 10 s on 4 vCPUs (AMD EPYC).", "Our DFT code, r²SCAN+rVV10 single point, 4 runs (10 atoms): from 8 s (24 k-points) to 27 s (120 k-points) on 4 vCPUs (Intel Xeon), summing to 66 s.", "Our DFT code, r²SCAN+rVV10 relaxation (10 atoms, 30 k-points, 6 steps): 6 s on 16 vCPUs (AMD EPYC).", "Our DFT code, r²SCAN+rVV10 relaxation, 2 runs (10 atoms): 11 s (24 k-points, 2 steps) and 19 s (18 k-points, 6 steps) on 4 vCPUs (Intel Xeon).", "Our DFT code, r²SCAN+rVV10 single point with band energies, 2 runs (10 atoms, 36 k-points): 7 s (bands at 48 k-points) and 11 s (bands at 94 k-points) on 16 vCPUs (Intel Xeon).", "Our DFT code, r²SCAN+rVV10+SOC single point with band energies, 2 runs (10 atoms, 24 k-points): 11 s (bands at 14 k-points) and 15 s (with a search for the band edges over many further k-points) on 16 vCPUs (Intel Xeon).", "Together these used 20 vCPU-minutes."]}}